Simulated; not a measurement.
{"material": "amorphous As₈Se₈₆S₆", "family": "infrared chalcogenide glasses", "design": {"base": "Se", "second": "S", "second_percent": 6, "third": "As", "third_percent": 8, "fourth": null, "fourth_percent": 0}, "nominal_atomic_percent": {"As": 8.0, "S": 6.0, "Se": 86.0}, "method": "One cell of this glass, which learned potentials quenched from the melt and DFT then relaxed. One cell's values scatter about the glass's. The melts were cooled under a load, which was chosen to bring six trial glasses near their measured densities. So fast a quench leaves more disorder than a real glass has, and the composition may really crystallise or unmix. VASP then calculated the cells in r²SCAN+rVV10 at one k-point, without spin. A cell counts as relaxed if no force is over 0.15 eV/Å. A learned potential proposes how the ions follow a strain or a field, and directions in which it slides are pinned. That can leave one cell's modulus a fifth too high. The moduli are Voigt's averages, an upper bound. Neighbours are counted within 0.4 Å of the sum of their covalent radii but not across four-membered rings, and their means are over the atoms. The mean bond length averages each kind of bond's median. The formation energy is from the elements' crystals and molecules, whose runs had their own cutoff and k-meshes, with no correction. The electrons' responses are plain r²SCAN's. The spectrum is of independent electrons on a finer mesh, with the empty bands raised by HSE06's shift. Tauc's line is fitted where α is 100,000 to 400,000 per cm. The index is at 1550 nm, from that spectrum alone. The index leaves out the defects' absorption, below the Tauc gap or under 0.25 eV in r²SCAN. A nearly gapless cell's index can be a fifth from the others'.", "check_against_measurements": {"summary": "Against measurements on chalcogenide films and glasses, this method's mean error, and its root-mean-square error in a change, were: density 3% low and 4% (32 cases, and 1 with no value); Young's modulus 14% low and 20% (32 cases); index 7% high and 11% (18 cases); dielectric constant κ 4% high and 24% (8 cases, and 2 with no value); Tauc gap 22% low and 29% (27 cases). Over amorphous materials of all sorts, they were 1% high and 2% for 50 bond lengths, and 1% high and 13% for 53 coordination numbers. Between like materials the Tauc gap did no better than predicting no change. There were too few cases to judge dielectric constant κ. No formation energy or thermal conductivity was compared.", "properties": {"density": {"bar": "met", "least_change_taken_as_resolved": "10%"}, "Young's modulus": {"bar": "missed, with an error in a change of 20%, against a bar of 13% and 44% for predicting no change", "least_change_taken_as_resolved": "22%"}, "refractive index": {"bar": "missed, with an error in a change of 11%, against a bar of 3.5% and 22% for predicting no change", "least_change_taken_as_resolved": "13%"}, "mean bond length": {"bar": "missed, with an error in a change of 2.7% among films, against a bar of 2% and 22% for predicting no change", "least_change_taken_as_resolved": "4%"}, "mean coordination number": {"bar": "missed, with an error in a change of 13% (15% among films), against a bar of 10% and 69% for predicting no change", "least_change_taken_as_resolved": "17%"}}, "failed": {"Tauc gap, between like materials": "an error in a change of 29%, against a bar of 9% and 24% for predicting no change"}}, "atoms_in_the_cell": {"As": 8, "S": 6, "Se": 86}, "density_g_per_cm3": 4.208, "youngs_modulus_gpa": 13.394, "mean_coordination": 2.08, "mean_bond_length_angstrom": 2.355, "formation_energy_ev_per_atom": 0.079, "refractive_index": 2.701, "tauc_gap_ev": 1.526, "bulk_modulus_gpa": 12.076, "shear_modulus_gpa": 5.092, "hse06_gap_between_levels_at_gamma_ev": 0.271, "failures": ["It gave no response to a field. Its gap in r²SCAN is under 0.25 eV, which is too narrow for a finite field."], "structure_from_the_learned_potential": {"cubic_cell_side_angstrom": 14.466, "positions_angstrom": {"As": [[5.686, 12.736, 0.589], [10.699, 1.439, 7.865], [6.228, 12.649, 11.474], [10.546, 2.468, 12.932], [2.875, 7.754, 12.475], [7.297, 2.8, 1.539], [6.044, 1.248, 5.673], [2.615, 13.463, 11.806]], "S": [[8.674, 10.554, 13.178], [8.564, 0.333, 3.681], [7.538, 12.113, 1.728], [9.502, 1.521, 0.097], [4.494, 4.672, 8.824], [11.791, 7.07, 10.263]], "Se": [[5.281, 0.312, 1.817], [13.438, 2.169, 4.841], [3.818, 1.236, 0.225], [4.289, 9.491, 5.407], [9.061, 8.796, 7.861], [12.213, 9.959, 13.036], [4.841, 9.885, 7.644], [0.815, 1.727, 9.966], [11.094, 0.63, 11.407], [6.665, 7.518, 0.949], [11.426, 7.122, 0.656], [1.601, 1.141, 1.048], [3.974, 11.432, 1.69], [3.159, 5.358, 12.212], [8.382, 5.748, 9.56], [1.399, 6.72, 2.069], [5.465, 3.743, 2.937], [7.402, 12.894, 3.788], [12.227, 8.678, 5.191], [12.934, 2.441, 13.631], [1.12, 0.905, 12.113], [6.985, 4.577, 10.921], [1.341, 7.107, 5.96], [0.791, 8.269, 11.339], [8.603, 4.82, 1.814], [6.632, 0.507, 12.076], [7.976, 4.762, 13.149], [2.623, 4.789, 10.001], [7.551, 8.044, 9.491], [2.857, 10.72, 14.232], [9.164, 8.689, 3.119], [0.862, 13.344, 3.503], [5.813, 9.597, 12.511], [4.607, 6.353, 7.416], [6.56, 1.757, 7.994], [0.412, 11.585, 4.966], [6.925, 7.544, 13.046], [7.104, 12.261, 9.222], [12.728, 4.009, 8.639], [4.458, 7.887, 1.418], [9.177, 3.176, 7.171], [0.272, 7.06, 7.997], [1.392, 12.452, 13.633], [10.416, 10.043, 4.557], [12.403, 10.36, 9.251], [1.336, 8.904, 9.167], [12.878, 13.526, 0.347], [1.021, 9.677, 3.778], [13.278, 6.64, 13.777], [3.084, 5.514, 5.822], [1.036, 3.051, 4.234], [12.656, 11.474, 11.284], [2.285, 12.875, 8.03], [9.988, 3.505, 4.965], [12.189, 4.177, 5.341], [13.151, 12.519, 2.392], [11.486, 6.116, 8.333], [10.737, 3.791, 1.709], [4.825, 1.758, 11.14], [0.39, 14.144, 7.139], [10.49, 10.936, 14.322], [6.1, 3.657, 14.057], [9.379, 1.061, 9.839], [3.074, 13.627, 5.271], [13.67, 0.221, 9.038], [1.145, 3.312, 1.902], [4.521, 0.951, 9.009], [3.329, 5.77, 1.17], [4.325, 8.8, 10.878], [10.178, 10.751, 8.546], [13.404, 8.746, 3.15], [0.434, 8.0, 0.324], [9.774, 13.875, 6.867], [6.387, 3.571, 5.066], [8.55, 12.537, 12.087], [11.212, 5.349, 11.584], [6.234, 9.73, 4.199], [1.542, 12.082, 10.129], [5.329, 12.219, 7.708], [7.475, 7.674, 4.362], [11.831, 5.745, 2.512], [13.165, 4.187, 10.97], [11.391, 13.321, 5.334], [3.663, 1.384, 5.679], [10.566, 14.173, 3.17], [12.873, 1.297, 1.158]]}}, "structure_relaxed_by_dft": {"cubic_cell_side_angstrom": 14.41, "positions_angstrom": {"As": [[5.632, 12.543, 0.779], [10.93, 1.595, 7.737], [6.257, 13.015, 11.069], [10.493, 2.416, 12.934], [2.389, 8.018, 11.677], [7.235, 2.951, 1.49], [6.008, 1.159, 5.811], [2.594, 13.249, 12.158]], "S": [[8.412, 10.617, 12.733], [8.321, 14.344, 3.927], [7.476, 11.717, 1.814], [9.392, 1.421, 0.045], [3.656, 4.122, 8.885], [11.435, 7.17, 10.368]], "Se": [[5.533, 0.294, 1.883], [13.687, 2.576, 5.211], [3.849, 1.036, 0.421], [4.246, 9.507, 6.427], [9.01, 8.856, 7.655], [11.936, 9.912, 13.062], [5.431, 10.641, 8.105], [0.641, 1.482, 10.374], [11.104, 0.629, 11.354], [6.692, 7.957, 0.481], [11.535, 7.212, 0.358], [1.781, 0.976, 1.538], [3.822, 11.603, 2.057], [2.461, 5.6, 11.976], [8.327, 5.565, 9.315], [1.491, 6.788, 1.934], [5.373, 3.663, 2.966], [7.439, 12.243, 3.942], [12.082, 8.546, 5.291], [12.902, 2.517, 13.876], [0.903, 0.593, 12.487], [6.814, 4.506, 10.647], [2.467, 6.986, 5.199], [0.429, 8.133, 10.204], [8.49, 5.009, 1.706], [6.446, 0.738, 12.192], [7.72, 4.867, 12.916], [1.818, 4.857, 9.832], [7.44, 7.827, 9.054], [2.86, 10.458, 0.254], [8.865, 8.486, 3.455], [1.054, 13.299, 3.915], [5.417, 9.648, 11.742], [4.702, 5.792, 7.877], [6.279, 1.989, 8.069], [0.387, 11.495, 5.296], [6.579, 7.657, 12.574], [7.64, 12.899, 9.059], [12.72, 4.304, 8.643], [4.556, 7.984, 1.363], [9.308, 3.217, 6.974], [0.736, 6.612, 6.713], [1.318, 12.024, 13.803], [10.279, 9.93, 4.686], [12.279, 10.308, 9.325], [0.998, 8.628, 8.015], [12.812, 13.398, 0.573], [0.973, 9.595, 4.057], [13.447, 6.668, 13.504], [4.19, 5.396, 5.634], [1.244, 3.452, 4.371], [12.438, 11.454, 11.343], [2.395, 12.366, 8.382], [10.173, 3.566, 4.794], [12.254, 4.518, 5.256], [13.276, 12.335, 2.518], [11.519, 6.446, 8.315], [10.624, 3.971, 1.477], [4.493, 1.694, 11.151], [0.671, 13.912, 7.48], [10.038, 10.776, 14.185], [5.946, 3.683, 13.925], [9.603, 1.47, 9.747], [3.194, 13.439, 5.327], [13.669, 14.29, 9.246], [1.255, 3.231, 2.022], [4.562, 0.622, 9.11], [3.463, 5.864, 1.053], [4.186, 8.43, 10.157], [9.973, 10.672, 8.777], [13.333, 8.698, 3.281], [0.576, 8.066, 0.172], [10.2, 13.797, 6.914], [6.689, 3.345, 4.873], [8.47, 12.767, 12.045], [10.91, 5.312, 11.471], [5.577, 9.257, 4.545], [1.597, 11.803, 10.473], [6.228, 12.705, 7.189], [7.227, 7.508, 4.787], [11.861, 5.842, 2.238], [13.035, 4.389, 10.945], [11.646, 13.526, 5.129], [3.603, 1.319, 5.613], [10.312, 14.223, 3.168], [12.768, 1.246, 1.349]]}}, "run_times": ["melt and quench on a learned NEP in LAMMPS, and an anneal on PET-MAD-S 1.6, 6 runs (100 atoms): 894 to 1,163 s each on 4 vCPUs (AMD EPYC).", "r²SCAN+rVV10 relaxation in VASP, 6 runs (100 atoms): 941 to 3,043 s each on 16 vCPUs (AMD EPYC, Intel Xeon).", "r²SCAN response to a field in VASP, 3 runs (100 atoms): 1,777 to 6,928 s each on 16 vCPUs (AMD EPYC, Intel Xeon).", "r²SCAN+rVV10 force constants in VASP, 2 runs (100 atoms): 632 to 908 s each on 16 vCPUs (AMD EPYC).", "r²SCAN+rVV10 elastic constants in VASP, 5 runs (100 atoms): 1,311 to 2,157 s each on 16 vCPUs (AMD EPYC).", "HSE06 levels in VASP, 4 runs (100 atoms): 185 to 511 s each on 16 vCPUs (AMD EPYC, Intel Xeon).", "r²SCAN optical spectrum in VASP, 4 runs (100 atoms): 743 to 900 s each on 16 vCPUs (AMD EPYC).", "r²SCAN response to a field in VASP, with no result: 116 s on 16 vCPUs (Intel Xeon).", "r²SCAN+rVV10 force constants in VASP, with no result: 359 s on 16 vCPUs (AMD EPYC).", "r²SCAN+rVV10 elastic constants in VASP, with no result: 303 s on 16 vCPUs (AMD EPYC)."]}